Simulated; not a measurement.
{"material": "amorphous SiO₂/largely crystalline HfO₂ with an oxide layer of 50% Nb and 50% Sn", "family": "dipole layers between amorphous silica and largely crystalline hafnia", "design": {"dopant": "Sn", "codopant": "Nb", "share": 50}, "added_cations_1e14_per_cm2": {"Nb": 3.63, "Sn": 3.63}, "method": "Learned potentials made this structure. NEP89 quenched the two films, and PET-MAD relaxed them, and then, with every mass set to 25 u, melted the middle of the stack at 5000 K, held it at 3200 K for 4.5 ps, cooled it to 1400 K in 9 ps and then to 100 K, and relaxed it. r²SCAN at 500 eV (PAW, Γ point, dipole correction) then relaxed it for up to 12 steps, towards 0.12 eV/Å. Atoms tagged 0 stayed where the potentials put them, and those tagged 2 moved as one body. The undoped stacks' and crystalline oxides' values were calculated beforehand in the DFT code, with the same PAW files. A threshold shift is the vacuum step of a blank, which is the same stack with a layer of HfO₂, less this stack's.", "check_against_measurements": "This method missed its check: for six elements, differences between mean shifts were 0.32 V off, where 0.25 was allowed and predicting no change gives 0.44. That supports a large change's direction, and not its size. The other quantities are unchecked. No measured shift was compared for Nb. No measured shift was compared for Sn.", "limits": "There is no silicon channel, gate metal or fixed charge, and the layer was put at the interface by hand. The potentials have no explicit long-range electrostatics. PET-MAD's energies favour large dipoles more than r²SCAN's do, so it probably exaggerates differences between layers. The slab's free faces can set its gap. The melt's height is fixed by an assumed volume for each oxide, which the added thickness mostly repeats.", "note": "This is one small glass. Its step scatters from glass to glass by 0.6 to 1.2 V, depending on the layer, so only the mean of many is a prediction. A state's shares are as the DFT code divides it among the atoms, and another division would give other shares.", "zero_of_the_shifts": "The blank only adds HfO₂ to HfO₂, which should shift nothing, yet its vacuum step lies 0.26 ± 0.05 V from that of the stack with no layer, for an unknown cause. So the zero of these shifts is unsure by about that much, and those from the blank were mostly more negative than the measured ones. This layer's mean shift is negative from the blank and positive from the stack with no layer, so the calculation doesn't show which way it moves a threshold.", "threshold_shift_of_all_cells_V": {"mean": -0.095, "standard_error": 0.073, "cells": 119, "mean_from_the_stack_with_no_layer": 0.182}, "r2SCAN": {"vacuum_step_hafnia_less_silica_eV": -1.626, "slab_gap_eV": 3.548, "highest_filled_state_shares": {"Si": 0.0, "O": 0.96, "Hf": 0.03, "Sn": 0.0, "Nb": 0.01}, "lowest_empty_state_shares": {"Si": 0.01, "O": 0.38, "Hf": 0.04, "Sn": 0.1, "Nb": 0.48}, "threshold_shift_V": -0.226, "largest_force_left_eV_per_angstrom": 0.114, "dopants": {"Nb": {"effective_coordination_number": 4.63, "oxygen_bond_angstrom": 1.927, "share_of_its_oxygens_on_Si": 0.14, "share_of_its_oxygens_on_Hf": 0.67}, "Sn": {"effective_coordination_number": 5.42, "oxygen_bond_angstrom": 2.056, "share_of_its_oxygens_on_Si": 0.29, "share_of_its_oxygens_on_Hf": 0.59}}, "Si_O_Si_bridges": 44, "oxygens_on_one_Si": 8, "O_O_bonds": 0}, "structure_from_the_learned_potentials": {"cell_angstrom": [10.5, 10.5, 30.0], "elements": "Si Si Si O O O O O Si O O O O O O O O O Si O Si O O O Si O O O O O Si O Si O O Si Si O Si Si Si O O O Si O O O Si O O Si O Si Si O O O O O O O O Si O O O Si Si O Si Si Hf O O Hf Hf O Hf O O O O O O Hf O Hf O Hf Hf O O Hf Hf O O O O Hf O O Hf O O O O Hf Hf Hf O Hf O O O O O Hf O O O O O Hf O Hf Hf O Hf O O O Hf O Hf O O O O O Hf O O O O O Sn O O Nb Sn O O Nb O O Sn Nb O O O Sn O O Nb O O O O O", "tags": "10100011001001011011010010101011010110001111011001101101000110010101100012212221222112122222121212221112112111221111212111212122111122222121112111111111111111111111111111", "positions_angstrom": [[5.14, 9.515, 10.807], [5.356, 6.507, 6.117], [5.481, 1.694, 9.458], [4.18, 5.397, 5.956], [1.628, 4.806, 5.885], [1.114, 8.47, 8.051], [4.838, 2.585, 10.644], [5.315, 4.289, 12.641], [8.049, 5.33, 6.329], [6.78, 2.412, 8.782], [8.552, 3.261, 11.91], [6.089, 2.103, 6.265], [2.906, 4.525, 8.18], [3.518, 8.74, 14.111], [0.042, 10.028, 6.252], [8.199, 5.773, 12.684], [8.613, 6.297, 15.557], [6.75, 5.894, 5.524], [3.091, 5.578, 9.384], [5.654, 9.629, 12.345], [1.043, 8.726, 6.459], [5.517, 8.134, 10.021], [2.514, 9.02, 5.9], [9.442, 9.755, 8.585], [0.57, 1.754, 9.748], [4.476, 9.098, 7.803], [3.528, 9.528, 10.739], [7.927, 3.803, 6.837], [1.935, 10.267, 12.638], [8.487, 1.21, 7.034], [9.07, 4.781, 11.661], [1.883, 0.982, 10.285], [0.017, 8.71, 9.209], [0.151, 4.769, 12.114], [3.513, 2.834, 6.243], [2.592, 10.055, 14.102], [8.968, 1.696, 11.984], [0.571, 7.324, 5.799], [4.574, 1.642, 6.616], [4.758, 7.742, 8.637], [4.785, 1.178, 15.287], [9.754, 1.329, 10.612], [5.848, 0.248, 10.059], [5.841, 1.329, 14.02], [0.358, 5.767, 6.238], [0.848, 3.304, 10.047], [0.837, 9.139, 10.532], [5.62, 6.753, 7.7], [9.351, 6.058, 8.763], [1.796, 5.666, 10.337], [8.944, 5.094, 10.045], [4.083, 9.208, 6.222], [4.357, 5.124, 10.298], [1.394, 4.34, 11.169], [9.804, 0.37, 7.456], [9.664, 7.414, 9.563], [4.896, 7.964, 5.498], [0.142, 5.61, 7.858], [4.504, 1.344, 8.221], [7.607, 0.843, 12.129], [3.349, 0.892, 14.585], [0.369, 1.413, 8.161], [4.37, 0.25, 5.799], [4.351, 3.935, 11.419], [9.456, 5.36, 5.502], [2.761, 3.781, 11.878], [3.315, 7.041, 8.804], [2.05, 10.074, 11.048], [6.598, 0.165, 13.179], [8.207, 6.273, 7.649], [3.06, 4.377, 6.557], [7.349, 2.369, 7.246], [6.453, 7.725, 18.847], [9.893, 5.174, 24.446], [6.397, 7.981, 24.501], [8.212, 5.291, 20.317], [1.147, 9.132, 24.07], [9.895, 10.424, 24.447], [8.144, 3.882, 24.075], [5.273, 5.841, 18.439], [1.145, 7.662, 22.68], [1.144, 5.138, 22.488], [2.894, 5.175, 24.441], [6.499, 8.987, 20.552], [4.628, 8.579, 18.912], [2.895, 1.299, 22.971], [7.383, 9.704, 14.278], [8.147, 9.131, 24.074], [6.392, 2.732, 24.502], [6.394, 1.295, 22.977], [1.144, 3.882, 24.07], [8.143, 2.411, 22.688], [0.924, 0.8, 18.903], [2.896, 6.549, 22.972], [6.278, 2.203, 19.028], [4.653, 10.388, 22.489], [4.747, 0.861, 18.803], [2.896, 7.985, 24.497], [4.65, 5.139, 22.49], [4.645, 3.882, 24.072], [6.832, 1.359, 17.053], [2.933, 5.755, 20.671], [0.944, 10.031, 20.473], [8.146, 7.662, 22.686], [9.705, 8.768, 13.352], [6.25, 7.137, 14.004], [8.144, 5.135, 22.491], [9.84, 6.787, 17.125], [8.258, 7.65, 14.252], [10.065, 2.275, 19.259], [4.648, 7.663, 22.683], [9.893, 1.296, 22.974], [0.506, 5.642, 18.506], [6.736, 3.746, 17.556], [7.705, 3.55, 14.626], [2.367, 8.775, 19.885], [8.144, 10.386, 22.492], [2.805, 1.661, 18.575], [6.394, 5.172, 24.449], [9.918, 1.074, 20.947], [6.496, 8.069, 16.661], [6.64, 3.855, 20.271], [1.143, 10.388, 22.488], [8.15, 10.227, 20.325], [9.898, 7.984, 24.498], [4.706, 10.082, 20.35], [4.649, 9.132, 24.072], [1.143, 2.411, 22.68], [1.0, 5.1, 20.378], [0.872, 8.08, 17.491], [6.398, 6.38, 20.734], [9.683, 3.874, 20.38], [6.396, 6.546, 22.975], [4.646, 2.413, 22.682], [9.894, 6.547, 22.973], [6.396, 10.422, 24.45], [2.896, 10.425, 24.44], [3.052, 4.878, 17.145], [2.893, 2.735, 24.496], [3.581, 7.584, 16.638], [4.839, 5.001, 20.246], [2.922, 0.877, 20.71], [9.895, 2.734, 24.499], [8.282, 6.474, 18.606], [5.348, 5.226, 15.492], [7.7, 9.391, 18.439], [6.617, 5.027, 13.9], [9.872, 1.192, 13.26], [4.638, 2.541, 16.189], [4.917, 4.382, 17.04], [4.96, 8.142, 15.348], [5.264, 10.203, 15.912], [0.458, 5.38, 16.034], [2.65, 8.58, 17.928], [9.1, 8.783, 15.866], [9.759, 9.076, 20.318], [8.136, 2.731, 16.33], [9.966, 10.216, 14.497], [1.507, 3.373, 19.299], [8.224, 1.482, 19.145], [8.968, 0.84, 15.809], [7.406, 9.985, 16.532], [9.92, 6.316, 20.92], [1.913, 2.496, 16.933], [1.282, 4.245, 17.227], [9.732, 3.224, 17.439], [6.289, 1.028, 20.813], [2.806, 10.325, 17.501], [1.224, 9.998, 15.033], [4.374, 3.364, 19.001]]}, "structure_after_r2SCAN": {"cell_angstrom": [10.5, 10.5, 30.0], "elements": "Si Si Si O O O O O Si O O O O O O O O O Si O Si O O O Si O O O O O Si O Si O O Si Si O Si Si Si O O O Si O O O Si O O Si O Si Si O O O O O O O O Si O O O Si Si O Si Si Hf O O Hf Hf O Hf O O O O O O Hf O Hf O Hf Hf O O Hf Hf O O O O Hf O O Hf O O O O Hf Hf Hf O Hf O O O O O Hf O O O O O Hf O Hf Hf O Hf O O O Hf O Hf O O O O O Hf O O O O O Sn O O Nb Sn O O Nb O O Sn Nb O O O Sn O O Nb O O O O O", "tags": "10100011001001011011010010101011010110001111011001101101000110010101100012212221222112122222121212221112112111221111212111212122111122222121112111111111111111111111111111", "positions_angstrom": [[5.132, 9.484, 10.746], [5.356, 6.507, 6.117], [5.49, 1.67, 9.449], [4.18, 5.397, 5.956], [1.628, 4.806, 5.885], [1.114, 8.47, 8.051], [4.828, 2.534, 10.63], [5.426, 4.186, 12.584], [8.049, 5.33, 6.329], [6.78, 2.412, 8.782], [8.625, 3.148, 11.856], [6.089, 2.103, 6.265], [2.906, 4.525, 8.18], [3.356, 8.409, 13.887], [0.042, 10.028, 6.252], [8.196, 5.638, 12.545], [8.256, 5.872, 15.209], [6.75, 5.894, 5.524], [3.115, 5.568, 9.387], [5.59, 9.554, 12.294], [1.043, 8.726, 6.459], [5.547, 8.102, 10.002], [2.514, 9.02, 5.9], [9.442, 9.755, 8.585], [0.591, 1.726, 9.745], [4.476, 9.098, 7.803], [3.528, 9.487, 10.647], [7.927, 3.803, 6.837], [1.9, 10.2, 12.556], [8.487, 1.21, 7.034], [9.124, 4.666, 11.581], [1.921, 0.954, 10.228], [0.017, 8.71, 9.209], [0.177, 4.721, 12.104], [3.513, 2.834, 6.243], [2.514, 9.771, 13.979], [8.967, 1.571, 11.961], [0.571, 7.324, 5.799], [4.574, 1.642, 6.616], [4.758, 7.742, 8.637], [4.751, 0.772, 15.256], [9.804, 1.224, 10.617], [5.865, 0.215, 10.023], [5.826, 1.106, 14.048], [0.358, 5.767, 6.238], [0.862, 3.268, 10.07], [0.838, 9.11, 10.52], [5.62, 6.753, 7.7], [9.351, 6.058, 8.763], [1.82, 5.638, 10.341], [8.986, 5.025, 9.991], [4.083, 9.208, 6.222], [4.384, 5.096, 10.286], [1.44, 4.309, 11.174], [9.804, 0.37, 7.456], [9.654, 7.411, 9.568], [4.896, 7.964, 5.498], [0.142, 5.61, 7.858], [4.504, 1.344, 8.221], [7.563, 0.776, 12.071], [3.331, 0.539, 14.513], [0.369, 1.413, 8.161], [4.37, 0.25, 5.799], [4.399, 3.9, 11.406], [9.456, 5.36, 5.502], [2.808, 3.765, 11.882], [3.315, 7.041, 8.804], [2.065, 10.042, 10.978], [6.588, 0.032, 13.108], [8.207, 6.273, 7.649], [3.06, 4.377, 6.557], [7.349, 2.369, 7.246], [6.265, 7.23, 18.569], [9.699, 4.62, 24.148], [6.203, 7.427, 24.204], [8.017, 4.771, 20.024], [0.953, 8.578, 23.772], [9.701, 9.87, 24.149], [7.95, 3.328, 23.777], [5.056, 5.372, 18.214], [0.951, 7.108, 22.382], [0.95, 4.584, 22.19], [2.7, 4.621, 24.144], [6.306, 8.486, 20.248], [4.437, 8.088, 18.605], [2.701, 0.745, 22.674], [7.413, 9.483, 14.088], [7.953, 8.577, 23.777], [6.198, 2.178, 24.204], [6.2, 0.741, 22.679], [0.95, 3.328, 23.772], [7.949, 1.857, 22.39], [0.768, 0.33, 18.603], [2.702, 5.995, 22.674], [6.072, 1.719, 18.773], [4.459, 9.834, 22.191], [4.554, 0.375, 18.528], [2.702, 7.431, 24.199], [4.456, 4.585, 22.192], [4.451, 3.328, 23.774], [6.582, 0.878, 16.736], [2.731, 5.262, 20.4], [0.771, 9.536, 20.163], [7.952, 7.108, 22.388], [9.646, 8.514, 13.137], [6.126, 6.894, 13.778], [7.95, 4.581, 22.194], [9.619, 6.331, 16.823], [8.144, 7.373, 13.918], [9.887, 1.773, 18.971], [4.454, 7.109, 22.386], [9.699, 0.742, 22.677], [0.287, 5.171, 18.202], [6.574, 3.281, 17.348], [7.724, 3.141, 14.445], [2.211, 8.288, 19.599], [7.95, 9.832, 22.194], [2.626, 1.209, 18.224], [6.2, 4.618, 24.151], [9.724, 0.56, 20.638], [6.314, 7.611, 16.451], [6.44, 3.344, 20.023], [0.949, 9.834, 22.19], [7.972, 9.73, 20.036], [9.704, 7.43, 24.2], [4.481, 9.572, 20.046], [4.455, 8.578, 23.775], [0.949, 1.857, 22.383], [0.799, 4.612, 20.064], [0.687, 7.581, 17.234], [6.222, 5.864, 20.46], [9.505, 3.368, 20.088], [6.202, 5.992, 22.678], [4.452, 1.859, 22.385], [9.7, 5.993, 22.676], [6.202, 9.868, 24.153], [2.702, 9.871, 24.143], [2.833, 4.407, 16.878], [2.699, 2.181, 24.198], [3.407, 7.095, 16.325], [4.644, 4.496, 20.015], [2.732, 0.37, 20.423], [9.701, 2.18, 24.201], [8.081, 5.963, 18.307], [5.289, 4.809, 15.338], [7.566, 8.891, 18.18], [6.748, 4.779, 13.928], [9.795, 0.974, 13.254], [4.396, 2.068, 16.213], [4.712, 3.968, 16.838], [4.796, 7.738, 15.091], [5.182, 9.714, 15.672], [0.188, 4.938, 15.732], [2.478, 8.083, 17.632], [8.99, 8.282, 15.634], [9.589, 8.581, 20.02], [7.951, 2.253, 16.142], [9.874, 9.9, 14.356], [1.317, 2.895, 18.967], [8.03, 0.996, 18.819], [8.886, 0.369, 15.792], [7.287, 9.501, 16.316], [9.719, 5.799, 20.618], [1.669, 2.04, 16.6], [1.046, 3.78, 16.91], [9.551, 2.788, 17.202], [6.107, 0.513, 20.522], [2.644, 9.828, 17.208], [1.129, 9.663, 14.884], [4.173, 2.901, 18.787]]}, "run_times": ["melt and quench of 2 cells with the learned potential PET-MAD, 64 runs (170 atoms): 2,131 to 8,545 s each on 4 vCPUs (AMD EPYC, Intel Xeon).", "r²SCAN relaxation, 128 runs (170 atoms): 104 to 881 s each on 16 vCPUs (AMD EPYC, Intel Xeon).", "HSE06 single point, 3 runs (170 atoms): 659 to 1,040 s each on 16 vCPUs (AMD EPYC, Intel Xeon)."]}